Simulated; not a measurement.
{"formula": "SrHfAs2", "space_group": "R3m", "property": "electric field gradients and quadrupole couplings", "method": {"name": "r²SCAN+rVV10", "program": "dft", "known_error": "In our tests on 74 crystals, 83 quadrupole couplings of various elements lay typically 10% from the measured ones, and within 25% four times in five, though small ones can be far off."}, "notes": ["The gradients are for atoms at rest. Vzz is the tensor's principal value of largest size. A coupling is the size of eQVzz/h, for the isotope's tabulated quadrupole moment Q (Stone, IAEA, INDC(NDS)-0833, 2021). A site's number counts its element's sites in the structure's order.", "Spin–orbit coupling is left out, which can move the gradients at and beside Hf. In our tests it moved some heavy elements' by next to nothing, and Bi's in Bi₂Se₃ by over half."], "caution": "Some of these results are doubtful; see the notes after them.", "structure": {"cell": {"a": 3.972, "c": 21.625}, "sites": [["Sr", "3a", 0, 0, 0], ["Hf", "3a", 0, 0, 0.1707], ["As", "3a", 0, 0, 0.5723], ["As", "3a", 0, 0, 0.7665]], "relaxed_in": "r²SCAN+rVV10", "starting_structure": "a calculated one from the Alexandria database"}, "values": {"sites": {"Sr": {"Vzz_1e21_V_per_m2": -6.29, "asymmetry": 0.0, "isotope": "87Sr", "quadrupole_coupling_size_MHz": 46.4, "highest_NQR_line_MHz": 7.73}, "Hf": {"Vzz_1e21_V_per_m2": -6.55, "asymmetry": 0.0, "isotope": "177Hf", "quadrupole_coupling_size_MHz": 534, "highest_NQR_line_MHz": 114}, "As1": {"Vzz_1e21_V_per_m2": -0.44, "asymmetry": 0.0, "Vzz_axis": "along c", "isotope": "75As", "quadrupole_coupling_size_MHz": 3.28, "highest_NQR_line_MHz": 1.64}, "As2": {"Vzz_1e21_V_per_m2": -0.53, "asymmetry": 0.0, "Vzz_axis": "along c", "isotope": "75As", "quadrupole_coupling_size_MHz": 3.98, "highest_NQR_line_MHz": 1.99}}}, "ground_state": {"method": "r²SCAN+rVV10", "program": "dft", "energy_above_hull_meV_per_atom": 75, "magnetic_order": "none"}, "notes_on_the_results": {"notes": ["At As1, a coarser mesh of k-points changes the gradient by 8%.", "At As2, a coarser mesh of k-points changes the gradient by 8%.", "By Löwdin's projections, As1's p orbital along the axis of Vzz holds 1.32 electrons, and the two across it 1.33 each on average; As2's p orbital along the axis of Vzz holds 1.33 electrons, and the two across it 1.32 each on average. These counts move charge from anions to cations, so they compare only between sites with like neighbours, and to about 0.03 electron. In our tests an imbalance of under 0.2 electron followed the gradient poorly.", "At Sr and Hf, a coarser mesh of k-points may change the gradient by up to a quarter, or by 0.04 × 10²¹ V/m² where it is small.", "The remaining notes are on the crystal's structure and ground state.", "The crystal lies 75 meV per atom above another structure of this formula, one from Alexandria in space group R-3m."]}, "run_times": {"this_property": ["r²SCAN+rVV10 single point with electric field gradients, 2 runs (4 atoms): 17 s (4,624 k-points) and 39 s (10,976 k-points) on 16 vCPUs (Intel Xeon).", "r²SCAN+rVV10 single point (4 atoms, 2,704 k-points): 51 s on 4 vCPUs (Intel Xeon).", "Together these used 18 vCPU-minutes."]}}